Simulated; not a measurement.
{"material": "amorphous Ta₀.₇Y₀.₃O₁.₆N₀.₄ on GaN", "family": "amorphous insulators on GaN and silicon carbide", "design": {"channel": "GaN", "host": "Ta", "guest": "Y", "share": 0.3, "nitrogen": 0.2}, "what": "band alignment of amorphous Ta₀.₇Y₀.₃O₁.₆N₀.₄ on GaN(0001)", "method": "The line-up is the mean of 10 stacks in r²SCAN, and the insulator's edges are the median of 6 vibrating cells in dielectric-dependent PBE0. All were quenched with the learned potential PET-MAD. The channel's edges are HSE06's, with spin–orbit coupling. The code is our DFT code, but for the channel's lattice and spin–orbit shift and the permittivity, which are VASP's. The interfaces are abrupt, with no interlayer. A stack has a gap if r²SCAN gives it over 0.3 eV at its one k-point. The others are averaged in, and the barriers are unsound if they are the majority. The optical permittivity is from r²SCAN in VASP.", "check_against_measurements": {"summary": "Barriers for holes were compared with 18 photoemission values from three groups, mostly of simple oxides on GaN. A change of insulator within one group's values was 0.63 eV off, against 1.03 eV for predicting no change, but among the metal oxides alone it was hardly better than predicting no change. Barriers for electrons failed the same check (1.6 eV off, no better than no change), and oxynitrides, the interface's own dipole and the other properties are unchecked.", "properties": {"barrier for holes": {"bar": "missed, with an error in a change of 0.63 eV, where 0.5 was allowed and predicting no change gives 1.03", "least_change_taken_as_resolved": "0.65 eV"}}, "failed": {"barrier for electrons": "an error in a change of 1.63 eV, against a bar of 0.50 and 1.60 for predicting no change"}}, "known_limit": "Against 12 measured cases on GaN and SiC, ten of this method's conduction edges were within about 0.8 eV, as often high as low. MgO's was about 3 eV too low, and that of an oxide of Al and Ti 1.5 eV too high. So a change in the barrier for electrons between insulators was no better than predicting none.", "caveats": ["By our own rule, a cell is partly crystallised if its cations' strongest Bragg peak is over half a perfect crystal's. Glassy ones have 0.15 to 0.4 of it, and some lie between.", "The hybrid's gaps of these glasses can miss those of real films by about 2 eV either way. Silica's is 9.9 eV against a measured 8.9 (Afanas'ev and Stesmans, 2000), and MgO's barriers on GaN are 2.3 eV for holes and 0.1 for electrons, against a measured 1.2 and 2.8 (Supardan and colleagues, 2019)."], "against_photoemission": "This very pair wasn't compared. In the check's Ta₂O₅ on GaN, the insulator's conduction edge over the channel's valence edge is 0.78 eV above one group's measured value, and the barrier for holes is 0.44 eV above one group's measured value. Nitrogen moves the valence edge, and this design may miss by another amount.", "percent_of_stacks_with_a_gap": 100.0, "channel_gap_ev": 3.154, "values": {"electron_barrier_ev": 0.981, "hole_barrier_ev": 0.338, "insulator_gap_ev": 4.473, "density_g_cm3": 7.121, "optical_permittivity": 4.6}, "standard_errors_of_sampling": {"electron_barrier_ev": 0.083, "hole_barrier_ev": 0.108, "insulator_gap_ev": 0.126, "density_g_cm3": 0.096, "optical_permittivity": 0.107}, "partly_crystallised_but_counted_with_the_rest": {"stacks": "0 of 10", "cells_of_the_glass": "0 of 6"}, "definitions": "The barrier for holes is the channel's valence edge less the insulator's, and that for electrons is the insulator's conduction edge less the channel's. By our own rule, the glass's valence edge passes over one filled level for every 20 anions, which in oxides usually puts it 0.2 to 0.7 eV under the highest, and with nitrogen can put it further. Its conduction edge passes over up to as many empty levels that are spread over fewer than ten atoms.", "run_times": ["r²SCAN and HSE06 on the channel's crystal in our DFT code (4 atoms): 11 s on 16 vCPUs (Intel Xeon).", "melt, quench and vibrations of the glass with PET-MAD, 6 runs (99 atoms): 1,079 to 2,086 s each on 4 vCPUs (AMD EPYC, Intel Xeon).", "r²SCAN relaxation of the glass in our DFT code, 6 runs (99 atoms): 281 to 701 s each on 16 vCPUs (Intel Xeon).", "levels of the glass in our DFT code, once with HSE06 and twice with dielectric-dependent PBE0, 6 runs (99 atoms): 292 to 492 s each on 16 vCPUs (Intel Xeon).", "melt and quench of the insulator on the channel with PET-MAD, 10 runs (284 atoms): 744 to 3,537 s each on 16 vCPUs (AMD EPYC, Intel Xeon).", "r²SCAN relaxation of the stack in our DFT code, 10 runs (374 atoms): 441 to 2,018 s each on 16 vCPUs (Intel Xeon)."]}